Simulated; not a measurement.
{"formula": "Rb3UI2Cl6", "space_group": "C2/m", "property": "electric field gradients and quadrupole couplings", "method": {"name": "r²SCAN+U (U = 1 eV on uranium)", "program": "dft", "known_error": "In our tests on 74 crystals, none a known magnet or with a U, 83 quadrupole couplings lay typically 10% from the measured ones, but small ones can be far off, and in four salts with nearly degenerate d orbitals Fe's Mössbauer splittings were mostly 1.6 to 3 times too large."}, "notes": ["The gradients are for atoms at rest. Vzz is the tensor's principal value of largest size. A coupling is the size of eQVzz/h, for the isotope's tabulated quadrupole moment Q (Stone, IAEA, INDC(NDS)-0833, 2021). A site's number counts its element's sites in the structure's order.", "Spin–orbit coupling is left out, which can move the gradients at and beside U and I. In our tests it moved some heavy elements' by next to nothing, and Bi's in Bi₂Se₃ by over half.", "The gradients are those of the magnetic state, whose order, uneven filling of the orbitals or slight distortion can give a site a gradient or an asymmetry that the structure's symmetry forbids. Where it makes a site's atoms differ, the largest is given. An NQR line leaves out the hyperfine field of that order, which would split it.", "The remaining notes are on the crystal's structure and ground state.", "The ground state's moments on uranium are the spins alone, without the orbital moments that spin–orbit coupling brings. The real moments on uranium, and their order, may be quite different, or they may vanish.", "The ground state's two gaps alone don't show whether spin–orbit coupling has inverted the bands.", "In our tests on UO₂, CeO₂ and CeF₃, the gap in r²SCAN+U was about 1 to 3 eV too narrow (against the measured gaps in Chen and Kaltsoyannis, J. Phys. Chem. C 126, 11426, 2022; Lukens et al., Chemical Science, 2023; and Itoh et al., Journal of Luminescence, 2009).", "With spin–orbit coupling a gap in r²SCAN+U is usually too narrow, unless the bands are inverted, so it needn't be nearer the real one than the gap without.", "r²SCAN+U can choose the wrong magnetic order, or give one to a crystal that really has none."], "caution": "Some of these results are doubtful; see the notes after them.", "structure": {"cell": {"a": 17.856, "b": 9.263, "c": 5.801, "beta": 90.07}, "sites": [["Rb", "2a", 0, 0, 0], ["Rb", "4f", 0.25, 0.25, 0.5], ["U", "2d", 0, 0.5, 0.5], ["I", "4i", 0.1983, 0, 0.9627], ["Cl", "4i", 0.3845, 0, 0.2495], ["Cl", "8j", 0.0633, 0.302, 0.2644]], "relaxed_in": "r²SCAN+U (U = 1 eV on uranium)", "starting_structure": "a calculated one from the Alexandria database"}, "values": {"sites": {"Rb1": {"Vzz_1e21_V_per_m2": 5.31, "asymmetry": 0.93, "isotope": "87Rb", "quadrupole_coupling_size_MHz": 17.1, "highest_NQR_line_MHz": 9.72}, "Rb2": {"Vzz_1e21_V_per_m2": -3.51, "asymmetry": 0.28, "isotope": "87Rb", "quadrupole_coupling_size_MHz": 11.3, "highest_NQR_line_MHz": 5.73}, "U": {"Vzz_1e21_V_per_m2": null}, "I": {"Vzz_1e21_V_per_m2": 6.47, "asymmetry": 0.3, "isotope": "127I", "quadrupole_coupling_size_MHz": 108, "highest_NQR_line_MHz": 31.7}, "Cl1": {"Vzz_1e21_V_per_m2": 5.35, "asymmetry": 0.04, "Vzz_axis": "towards a neighbouring U", "isotope": "35Cl", "quadrupole_coupling_size_MHz": 10.6, "highest_NQR_line_MHz": 5.29}, "Cl2": {"Vzz_1e21_V_per_m2": 5.52, "asymmetry": 0.16, "Vzz_axis": "towards a neighbouring U", "isotope": "35Cl", "quadrupole_coupling_size_MHz": 10.9, "highest_NQR_line_MHz": 5.48}}}, "ground_state": {"method": "r²SCAN+U", "program": "dft", "energy_above_hull_meV_per_atom": 86, "magnetic_order": "ferromagnetic", "kind_of_order_is_decided_in_this_method": false}, "notes_on_the_results": {"notes": ["In 10²¹ V/m², Vzz comes out as +13.5 (asymmetry 0.45) at U. That isn't given as a value, since the f shell may be partly filled, and this calculation can't be relied on for which of its orbitals are filled.", "By Löwdin's projections, Cl1's p orbital along the axis of Vzz holds 1.67 electrons, and the two across it 1.81 each on average; Cl2's p orbital along the axis of Vzz holds 1.70 electrons, and the two across it 1.83 each on average. These counts move charge from anions to cations, so they compare only between sites with like neighbours, and to about 0.03 electron. In our tests an imbalance of under 0.2 electron followed the gradient poorly.", "Where the asymmetry is near 1, Vzz's sign and axis say little.", "The remaining notes are on the crystal's structure and ground state.", "The magnetic order is undecided, since the lowest states are too close to rank with confidence.", "The electrons with a U may settle in several states, and this is the lowest that a search found in this cell."]}, "run_times": {"this_property": ["r²SCAN+U single point with electric field gradients (12 atoms, 96 k-points, spin-polarised): 53 s on 16 vCPUs (Intel Xeon).", "r²SCAN+U single point (12 atoms, 96 k-points, spin-polarised): 42 s on 16 vCPUs (Intel Xeon).", "Together these used 25 vCPU-minutes."]}}